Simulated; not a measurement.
{"formula": "Al2Sn(BO3)2F2", "space_group": "I4_1/amd", "property": "point defect", "of": {"defect": "F vacancy"}, "method": {"name": "r²SCAN supercell at one k-point, searched from several starting structures in PBEsol, corrected for its size, and set against HSE06's band edges", "program": "VASP 6.6.1, with our DFT code for the band edges and the permittivity, and pydefect 0.10.1 for the correction", "known_error": "Seven anion vacancies' levels were 0.6 eV from measured ones on average; formation energies were 0.5 eV off for Schottky and Frenkel pairs, nearly all in halides, and a like calculation of neutral oxygen vacancies was 0.8 eV off."}, "notes": ["Charges from +1 to −1 were calculated, in a supercell of 52 atoms whose images lie 9.8 Å apart. There, at one mean-value k-point, away from Γ, VASP relaxed seven defect structures with PBEsol, and then, with r²SCAN, the best at each charge that the defect held. A relaxation stops, often at its first step in the second functional, once it is predicted to gain under 4 meV more in the first or 8 meV in the second, and that gain is counted. One that runs out of steps may have up to 50 meV left. The size correction (after Kumagai and Oba) uses a static permittivity of 4.4 to 6.1 by axis.", "The remaining notes are on the crystal's structure and ground state.", "The gap in r²SCAN is typically 20 to 30% too narrow, by our tests."], "caution": "Some of these results are doubtful; see the notes after them.", "values": {"host_band_gap_eV": 5.33, "stable_charges": [1, 0, -1], "transition_levels": [{"charges": "+1/0", "above_valence_band_eV": 3.98, "below_conduction_band_eV": 1.36}, {"charges": "0/-1", "above_valence_band_eV": 4.43, "below_conduction_band_eV": 0.9}], "formation_energy_with_fermi_level_at_valence_band_top_eV": {"+1": -0.65, "0": 3.33, "-1": 7.76}, "formation_energy_with_fermi_level_in_mid_gap_eV": 2.02, "growth_for_these_energies": {"favours_the_defect": "most", "chemical_potentials_from_elements_at_0_K_eV": {"F": -3.82}, "in_equilibrium_with": ["elemental Sn", "solid SnO₂ from the Materials Project", "solid Sn₃B₄O₉ from OQMD", "solid Al₆(BO₃)₅F₃ from the Materials Project"]}, "opposite_growth": {"chemical_potentials_from_elements_at_0_K_eV": {"F": -3.59}, "in_equilibrium_with": ["solid AlF₃ from the Materials Project", "solid SnO₂ from the Materials Project", "solid Al₆(BO₃)₅F₃ from the Materials Project", "solid B₂O₃ from the Materials Project"], "adds_to_formation_energy_eV": 0.23}, "unpaired_electrons": {"+1": 0, "0": 1, "-1": 0}, "capture_of_a_carrier": {"charge_before": 0, "captures": "hole", "zero_phonon_line_eV": 3.98, "relaxation_energy_eV": 2.16, "mean_phonon_energy_meV": 64, "huang_rhys_factor": 33.8, "classical_barrier_to_nonradiative_capture_eV": 0.38, "emission_peak_if_radiative_eV": 1.82, "emission_width_at_300_K_eV": 0.95}}, "structure": {"origin_choice": 2, "cell": {"a": 11.868, "c": 10.301}, "sites": [["Al", "16f", 0.1229, 0, 0], ["Sn", "8e", 0, 0.25, 0.1565], ["B", "16h", 0, 0.0851, 0.7761], ["O", "16h", 0, 0.0138, 0.8801], ["O", "32i", 0.0957, 0.1276, 0.72], ["F", "16g", 0.2294, 0.4794, 0.875]], "relaxed_in": "r²SCAN", "starting_structure": "a measured one from the Crystallography Open Database"}, "ground_state": {"method": "r²SCAN", "program": "our DFT code", "energy_above_hull_meV_per_atom": 0, "magnetic_order": "none"}, "notes_on_the_results": {"notes": ["Aligned by the mean electrostatic potential, HSE06's valence-band top lies 0.44 eV below r²SCAN's, and its conduction-band bottom 0.20 eV above r²SCAN's, whose gap is 4.68 eV with the supercell's settings. These values leave out spin–orbit coupling, which narrows the ground state's gap by 0.02 eV. Unless it is said below, a deep level stays put while those edges move, so its depth changes by that edge's shift.", "At a charge of +1, its 2 nearest Al (at first 1.82 Å away) move about 0.25 Å outwards. At a charge of 0, with one unpaired electron and 44% of the atoms' spin on two Al, its 2 nearest Al (at first 1.82 Å away) move about 0.05 Å inwards. At a charge of −1, its 2 nearest Al (at first 1.82 Å away) move about 0.35 Å inwards.", "At a charge of 0 the defect can capture a hole from the valence-band top, which frees 3.98 eV. The atoms then move, by 3.0 amu^½ Å in mass-weighted distance, and give 2.16 eV to phonons, so the emission peaks at 1.82 eV. Of that relaxation, 0.60 eV is the correction for the cell's size, mostly for the ions' polarisation beyond it. The motion and its forces are only those within the cell. By the forces that set off that motion, the phonons' mean energy is 64 meV, and so the Huang–Rhys factor is 34. That makes the band 0.87 eV wide at half its height in the cold, and 0.95 eV at 300 K. The two states' parabolas cross 0.38 eV up, which is the classical barrier to capture without light. Any error in HSE06's gap passes into these energies. Stiff modes rule the phonons' mean energy, so the Huang–Rhys factor is a lower bound. The hole is taken from its band's edge, though by this method it first traps itself in this crystal, by 0.97 eV, which would lower the zero-phonon line by as much. In our tests in GaN, this method's emission peaks were 0.15 to 0.9 eV too low.", "F₂ and O₂ are taken as no richer than at 1000 K and 1 bar, and all else is at 0 K. With the Fermi level less than 0.65 eV above the valence-band top its energy is below zero, so it would form until it had pushed the Fermi level back.", "By this method, the last electron at a charge of −1 is bound hardly more deeply, if at all, than one that traps itself in the perfect crystal, which gains 0.88 eV with its self-interaction avoided. So it may belong or pass to the host, and that charge may not be stable. HSE06 often makes so wide a gap too narrow, by a few tenths of an eV or, in the widest, by over 2 eV, so levels may lie further from one edge or both than is given, and one just inside the true gap may be missed. The edges' error also passes into the formation energies of charged states, and of those with a shallow or localised carrier."]}, "run_times": {"this_property": ["Our DFT code, r²SCAN single point (52 atoms, 3×3×3 k-mesh): 24 s on 4 vCPUs (AMD EPYC).", "Our DFT code, HSE06 single point (52 atoms, 2×2×2 k-mesh): 1.7 min on 16 vCPUs (AMD EPYC).", "Our DFT code, r²SCAN single point with band energies (52 atoms, 3×3×3 k-mesh, bands at 4 k-points): 11 s on 16 vCPUs (AMD EPYC).", "Our DFT code, r²SCAN DFPT Γ-point phonons, permittivity and Born charges with their ground state (52 atoms, 3×3×3 k-mesh, further k-points of its own for the field's response): 2.6 min on 16 vCPUs (AMD EPYC).", "pydefect, finite-size charge corrections, 8 runs: 2 to 3 s each on 4 vCPUs (AMD EPYC), summing to 21 s.", "Its runs, timed or not, include those on the perfect crystal, and any on an element, but not those behind its hull of competing phases."]}}